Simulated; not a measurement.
{"formula": "BiCuO2", "space_group": "C2/m", "property": "spin–orbit splittings at the band edges", "method": {"name": "r²SCAN with spin–orbit coupling", "program": "dft", "known_error": "In our tests on 11 semiconductors with no atom heavier than tellurium, r²SCAN's split-off energies were typically 5% under the measured ones (in Carrier and Wei, arXiv:cond-mat/0403409), while its gaps are usually too narrow, and its spin splittings have had only one test against measurement (Sakano et al., arXiv:1205.3005)."}, "notes": ["The bands, and so the gap, were made self-consistent with spin–orbit coupling, with no atom moved.", "The crystal has an inversion, which with time reversal keeps every level twofold, so no band's spins are split.", "Coordinates of k are in the reciprocal axes of the conventional cell.", "The remaining notes are on the crystal's structure and ground state.", "r²SCAN binds monovalent Cu in oxides too weakly against divalent Cu and the metal, by about 0.1 eV for each Cu atom in our test against measurement. So it makes Cu₂O unstable against CuO and Cu, though the real one is stable.", "r²SCAN puts Cu's and Ag's filled d levels too high, so such a compound's gap is typically 0.8 to 1.5 eV too narrow, and can close.", "With spin–orbit coupling a gap in r²SCAN is usually too narrow, so it needn't be nearer the real one than the gap without."], "caution": "The crystal's structure or ground state is in some doubt; see the notes after the results.", "values": {"r²SCAN_gap_without_the_coupling_eV": 1.16, "r²SCAN_gap_with_the_coupling_eV": 0.97, "valence_top_at": "near k = (0.98, 0.44, 0)", "conduction_bottom_at": "Γ", "valence_spin_splitting_meV": 0, "valence_spin_splitting_coefficient_α_eV_Å": 0, "conduction_spin_splitting_meV": 0, "conduction_spin_splitting_coefficient_α_eV_Å": 0}, "structure": {"cell": {"a": 11.408, "b": 3.594, "c": 6.799, "beta": 99.35}, "sites": [["Bi", "4i", 0.2442, 0, 0.7363], ["Cu", "2a", 0, 0, 0], ["Cu", "2d", 0, 0.5, 0.5], ["O", "4i", 0.1515, 0, 0.1294], ["O", "4i", 0.3415, 0, 0.4897]], "relaxed_in": "r²SCAN", "starting_structure": "a calculated one from the Alexandria database"}, "ground_state": {"method": "r²SCAN", "program": "dft", "energy_above_hull_meV_per_atom": 100, "magnetic_order": "none"}, "notes_on_the_results": {"notes": ["Without the coupling, neither edge is a threefold level that lies clear of the other bands, so no split-off energy is given.", "The remaining notes are on the crystal's structure and ground state.", "Another structure of this formula, one from the Materials Project in space group P2_1/m, lies 51 meV per atom below the crystal."]}, "run_times": {"this_property": ["r²SCAN+SOC single point with band energies (8 atoms, 80 k-points, with a search for the band edges over many further k-points): 11 s on 16 vCPUs (AMD EPYC)."]}}